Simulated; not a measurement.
{"formula": "BaLa7Mn8O24", "space_group": "Pm-3m", "property": "magnetic ground state among collinear orders", "method": {"name": "r²SCAN+U (U = 1.7 eV on Mn)", "program": "dft", "known_error": "On oxides and halides with a U in our tests, it told rightly whether a magnet has a net moment or is an antiferromagnet in 158 of 184, missed measured ordered moments by 0.3 μB on average, and gave an order to 10 of 11 that really have none. Its competing phases and elements may have used any of our builds. Put on one zero, their energies agreed within 0.13 meV per atom in nine of ten, but about one magnetic run in fifty ended in another state."}, "notes": ["The moments are spins alone, and a site's is that within a sphere whose radius is about 0.4 of its atom's shortest bond.", "The polarisation is averaged over about 0.1 eV."], "caution": "Some of these results are doubtful; see the notes after them.", "structure": {"cell": {"a": 7.814}, "sites": [["Ba", "1a", 0, 0, 0], ["La", "1b", 0.5, 0.5, 0.5], ["La", "3c", 0, 0.5, 0.5], ["La", "3d", 0.5, 0, 0], ["Mn", "8g", 0.2509, 0.2509, 0.2509], ["O", "12i", 0, 0.2584, 0.2584], ["O", "12j", 0.5, 0.2521, 0.2521]], "relaxed_in": "r²SCAN+U (U = 1.7 eV on Mn)", "starting_structure": "a calculated one from the Open Quantum Materials Database"}, "values": {"magnetic_order": "ferromagnetic", "kind_of_order_is_decided_in_this_method": false, "net_moment_μB_per_formula_unit": 31.0, "magnetisation_T": 0.76, "site_moments_μB": {"Mn": 3.36}, "spin_polarisation_at_fermi_level_percent": 100, "whole_band_gap_of_the_insulating_spin_eV": 3.82, "list_of_orders": [{"order": "parallel spins", "energy_meV_per_magnetic_atom": 0}, {"order": "spins opposed in none of the Mn–Mn pairs at 3.89 Å, 1/3 at 3.92 Å and 1/3 at 5.53 Å", "energy_meV_per_magnetic_atom": 60}, {"order": "spins opposed in 1/3 of the Mn–Mn pairs at 3.89 Å, none at 3.92 Å and 1/3 at 5.53 Å", "energy_meV_per_magnetic_atom": 71}, {"order": "spins opposed in none of the Mn–Mn pairs at 3.89 Å, 2/3 at 3.92 Å and 2/3 at 5.53 Å", "energy_meV_per_magnetic_atom": 121}, {"order": "spins opposed in all of the Mn–Mn pairs at 3.89 Å, all at 3.92 Å and none at 5.53 Å", "energy_meV_per_magnetic_atom": 554}]}, "ground_state": {"method": "r²SCAN+U", "program": "dft", "energy_above_hull_meV_per_atom": 21}, "notes_on_the_results": {"notes": ["By their coarse meshes of k-points, the list's energies can be several meV off.", "The search of magnetic orders also led to another form, with space group P4/mmm and 11.99 Å³ per atom, which is 5 meV per atom lower, and which the energy above the hull doesn't count. That form is ferromagnetic, with moments of up to 3.38 μB within atomic spheres.", "The pairs that O bridges at over 140° are Mn–O–Mn at 3.89 Å (179°) and 3.92 Å (175°).", "This is the lowest state, but for one that is told of below, found from 20 collinear starts. The list's distances and energies, per Mn, are from rougher runs with fewer k-points, on the structure relaxed from parallel spins. With the two compared states relaxed and with the full k-points, the best other state lies 20 meV per Mn higher. The best other state turns over less often than the simplest orders do, as with two layers up and two down, or unevenly, as with one spin in four. Against parallel spins, the lowest of the simplest lies at +88 meV per Mn with the full k-points. The list leaves out further states, from +131 up.", "The best other state, which lay at +60 meV per Mn in the rougher runs, has relaxed into a structure that differs from the ground state's by shifts of up to 0.28 Å. A start with parallel spins that is relaxed from there ends in another form, 5 meV per atom below the one whose results are given here. So the difference between the orders holds a change of structure, and isn't only a coupling of the spins.", "The Mn ions lie on a symmetry axis and, by a rough count from the net moment, may have their d level partly filled, and no run started from a Jahn–Teller distortion that alternates from ion to ion. So r²SCAN+U could have missed a gap that needs such a distortion, or an order of the orbitals or charges.", "The electrons with a U may settle in several states, and this is the lowest that a search found in this cell.", "It is a half-metal, with its gap in the minority spin.", "The crystal comes out as a metal with its U, which suits insulators: a U favours moments, and an order of charges or orbitals that would open a gap can be missed."]}}